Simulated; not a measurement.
{"material": "amorphous Si₆₄C₁₇N₁₁O₈ at 2.235 g/cm³", "family": "covalent amorphous films", "design": {"base": "Si", "second": "C", "second_percent": 17, "third": "N", "third_percent": 11, "fourth": "O", "fourth_percent": 8, "packing": 88}, "nominal_atomic_percent": {"C": 17.0, "N": 11.0, "O": 8.0, "Si": 64.0}, "method": "One cell of this glass, which learned potentials quenched from the melt and DFT then relaxed. One cell's values scatter about the glass's. Springs hindered gas molecules from forming while it was hot, and O from bonding to C or H. The density is an input. So fast a quench leaves far more dangling bonds than a real film has, and the composition may really crystallise or unmix. VASP then calculated the cells in r²SCAN+rVV10 at one k-point, without spin. A cell counts as relaxed if no force is over 0.15 eV/Å. A learned potential proposes how the ions follow a strain or a field, and directions in which it slides are pinned. That can leave one cell's modulus a fifth too high. The moduli are Voigt's averages, an upper bound. Neighbours are counted within 0.4 Å of the sum of their covalent radii but not across four-membered rings, and their means are over the atoms other than hydrogen. The mean bond length averages each kind of bond's median, and leaves out bonds to hydrogen. The formation energy is from the elements' crystals and molecules, whose runs had their own cutoff and k-meshes, with no correction. The electrons' responses are plain r²SCAN's. The spectrum is of independent electrons on a finer mesh, with the empty bands raised by HSE06's shift. The index is at 633 nm, from ε∞ in a finite field, with that spectrum's dispersion. A defect's absorption can pull a cell's index below √ε∞.", "check_against_measurements": {"summary": "Against measurements on deposited films, at their measured densities, this method's mean error, and its root-mean-square error in a change, were: Young's modulus 15% high and 31% (9 cases, and 4 with no value); index 31% high and 76% (10 cases, and 7 with no value); dielectric constant κ 4% low and 23% (13 cases, and 1 with no value). Over amorphous materials of all sorts, they were 1% high and 2% for 50 bond lengths, and 1% high and 13% for 53 coordination numbers. The index did no better than predicting no change. No formation energy or thermal conductivity was compared.", "properties": {"Young's modulus": {"bar": "missed, with an error in a change of 31%, against a bar of 22% and 143% for predicting no change", "least_change_taken_as_resolved": "37%"}, "dielectric constant κ": {"bar": "missed, with an error in a change of 23%, against a bar of 15% and 40% for predicting no change", "least_change_taken_as_resolved": "27%"}, "mean bond length": {"bar": "missed, with an error in a change of 2.7% among films, against a bar of 2% and 22% for predicting no change", "least_change_taken_as_resolved": "4%"}, "mean coordination number": {"bar": "missed, with an error in a change of 13% (15% among films), against a bar of 10% and 69% for predicting no change", "least_change_taken_as_resolved": "17%"}}, "failed": {"refractive index": "an error in a change of 76%, against a bar of 3.5% and 18% for predicting no change"}}, "atoms_in_the_cell": {"C": 17, "N": 10, "O": 8, "Si": 63}, "density_g_per_cm3": 2.235, "youngs_modulus_gpa": 128.479, "mean_coordination": 3.653, "mean_bond_length_angstrom": 2.056, "formation_energy_ev_per_atom": -0.254, "pressure_gpa": -3.438, "static_dielectric_constant": 11.917, "refractive_index": 3.209, "bulk_modulus_gpa": 70.082, "shear_modulus_gpa": 53.781, "electronic_dielectric_constant": 8.634, "hse06_gap_between_levels_at_gamma_ev": 1.339, "failures": [], "structure_from_the_learned_potential": {"cubic_cell_side_angstrom": 11.853, "positions_angstrom": {"C": [[5.901, 11.695, 1.749], [7.627, 6.37, 2.106], [0.912, 8.26, 9.504], [5.39, 8.551, 1.114], [2.016, 1.08, 0.02], [2.551, 4.022, 0.834], [5.097, 6.727, 3.566], [3.036, 6.069, 10.589], [10.988, 4.532, 6.939], [5.026, 8.13, 6.227], [3.246, 3.011, 9.807], [2.137, 4.363, 5.89], [0.508, 2.081, 4.864], [4.496, 11.071, 9.498], [4.144, 5.423, 8.042], [2.59, 7.791, 2.265], [4.265, 2.501, 7.346]], "N": [[4.699, 2.493, 0.556], [2.124, 7.178, 6.917], [1.176, 2.18, 7.588], [7.777, 7.78, 4.662], [3.8, 8.288, 8.803], [8.031, 9.284, 2.009], [4.733, 3.883, 3.032], [5.155, 5.508, 0.791], [5.925, 9.538, 3.789], [7.091, 4.573, 4.468]], "O": [[10.943, 0.464, 6.944], [0.42, 5.546, 10.921], [1.397, 4.729, 8.556], [3.013, 8.617, 11.381], [8.057, 3.553, 2.106], [3.047, 10.442, 1.131], [1.427, 11.596, 6.119], [4.821, 4.829, 5.575]], "Si": [[8.512, 5.967, 0.455], [1.224, 6.676, 1.972], [1.94, 3.109, 4.421], [3.84, 7.202, 7.438], [8.695, 9.355, 0.376], [8.119, 7.548, 10.567], [6.276, 9.321, 7.08], [3.809, 4.231, 6.689], [3.63, 9.288, 5.456], [4.399, 4.036, 1.352], [7.441, 3.915, 6.085], [10.702, 6.994, 2.337], [10.276, 7.66, 0.087], [9.094, 3.589, 0.777], [5.359, 10.762, 4.927], [0.525, 1.076, 6.358], [0.912, 10.242, 10.054], [10.51, 7.76, 6.828], [2.713, 1.856, 8.358], [2.081, 10.287, 6.904], [5.873, 1.143, 0.39], [5.546, 2.128, 6.028], [8.46, 7.841, 3.0], [7.973, 0.535, 9.324], [2.672, 7.792, 10.032], [3.259, 7.4, 3.88], [5.777, 5.045, 9.004], [8.073, 1.735, 11.474], [0.878, 3.885, 7.235], [0.928, 8.344, 7.578], [2.845, 11.385, 8.85], [5.02, 2.733, 9.092], [6.001, 7.977, 4.58], [7.755, 5.746, 7.725], [10.841, 2.685, 4.183], [1.806, 5.557, 0.012], [3.479, 8.821, 1.089], [8.12, 4.841, 3.146], [11.532, 6.804, 10.112], [11.227, 5.924, 5.585], [9.71, 3.176, 6.395], [5.773, 6.793, 1.835], [4.257, 2.451, 3.968], [11.206, 2.897, 1.696], [9.046, 11.46, 11.214], [5.453, 5.014, 4.115], [2.175, 11.177, 11.81], [1.354, 4.127, 2.306], [8.159, 7.887, 6.398], [1.777, 6.192, 5.469], [5.119, 9.399, 9.227], [5.095, 0.433, 3.215], [10.211, 5.847, 8.196], [6.342, 9.879, 2.128], [11.065, 0.159, 10.183], [2.874, 4.792, 9.283], [0.256, 1.386, 0.037], [9.986, 1.268, 8.062], [5.948, 8.233, 11.155], [3.072, 2.531, 11.647], [5.654, 0.567, 9.905], [10.383, 5.045, 3.614], [4.926, 6.088, 10.99]]}}, "structure_relaxed_by_dft": {"cubic_cell_side_angstrom": 11.853, "positions_angstrom": {"C": [[5.946, 11.691, 1.784], [7.617, 6.385, 2.15], [0.897, 8.255, 9.497], [5.399, 8.528, 1.148], [2.16, 0.983, 11.767], [2.56, 4.016, 0.805], [5.052, 6.694, 3.63], [3.045, 6.05, 10.563], [10.971, 4.536, 6.938], [4.998, 8.171, 6.26], [3.247, 3.005, 9.783], [2.108, 4.376, 5.864], [0.466, 2.097, 4.864], [4.165, 11.079, 9.928], [4.156, 5.468, 8.015], [2.558, 7.788, 2.249], [4.248, 2.542, 7.344]], "N": [[4.734, 2.516, 0.548], [2.114, 7.186, 6.913], [1.159, 2.181, 7.555], [7.747, 7.792, 4.722], [3.765, 8.31, 8.83], [8.05, 9.288, 2.074], [4.707, 3.876, 3.014], [5.158, 5.526, 0.784], [5.909, 9.502, 3.795], [7.077, 4.587, 4.466]], "O": [[10.918, 0.445, 6.958], [0.416, 5.514, 10.881], [1.406, 4.725, 8.521], [3.029, 8.55, 11.389], [8.119, 3.564, 2.131], [3.229, 10.451, 1.009], [1.374, 11.582, 6.075], [4.886, 4.449, 5.575]], "Si": [[8.58, 6.008, 0.526], [1.218, 6.648, 1.899], [1.905, 3.119, 4.412], [3.823, 7.247, 7.454], [8.73, 9.382, 0.469], [8.175, 7.57, 10.6], [6.167, 9.452, 7.111], [3.71, 4.263, 6.738], [3.571, 9.243, 5.408], [4.399, 4.049, 1.326], [7.546, 3.984, 6.076], [10.658, 6.942, 2.327], [10.294, 7.733, 0.071], [9.133, 3.582, 0.787], [5.318, 10.684, 4.955], [0.486, 1.073, 6.339], [0.952, 10.243, 10.063], [10.504, 7.771, 6.851], [2.69, 1.857, 8.323], [2.069, 10.292, 6.838], [5.905, 1.169, 0.412], [5.467, 2.595, 5.939], [8.457, 7.84, 3.065], [7.899, 0.479, 9.412], [2.639, 7.763, 10.035], [3.211, 7.412, 3.87], [5.783, 5.045, 8.998], [8.097, 1.716, 11.52], [0.852, 3.882, 7.209], [0.925, 8.364, 7.571], [2.715, 11.396, 8.755], [5.01, 2.739, 9.096], [5.97, 7.954, 4.62], [7.748, 5.778, 7.725], [10.831, 2.686, 4.086], [1.812, 5.538, 11.823], [3.495, 8.807, 1.096], [8.133, 4.87, 3.165], [11.537, 6.794, 10.106], [11.204, 5.943, 5.594], [9.757, 3.142, 6.361], [5.768, 6.777, 1.871], [4.208, 2.405, 3.867], [11.29, 2.869, 1.565], [9.056, 11.44, 11.254], [5.437, 4.982, 4.099], [2.776, 11.132, 11.417], [1.354, 4.158, 2.278], [8.125, 7.971, 6.456], [1.761, 6.21, 5.462], [4.991, 9.473, 9.337], [5.214, 0.447, 3.264], [10.188, 5.851, 8.205], [6.341, 9.857, 2.156], [11.088, 0.044, 10.234], [2.875, 4.783, 9.264], [0.417, 1.307, 11.832], [9.968, 1.211, 8.1], [5.941, 8.249, 11.189], [3.1, 2.524, 11.622], [5.555, 0.567, 10.011], [10.366, 5.028, 3.663], [4.931, 6.094, 10.978]]}}, "run_times": ["melt and quenches on learned NEPs in LAMMPS, and an anneal on PET-MAD-S 1.6, 6 runs (98 to 102 atoms): 3,276 to 4,859 s each on 4 vCPUs (AMD EPYC).", "r²SCAN+rVV10 relaxation in VASP, 6 runs (98 to 102 atoms): 508 to 2,044 s each on 16 vCPUs (AMD EPYC, Intel Xeon).", "r²SCAN response to a field in VASP, 3 runs (98 to 102 atoms): 1,955 to 2,944 s each on 16 vCPUs (AMD EPYC).", "r²SCAN response to a field in VASP (again, by damped steps, as the Born charges had missed their sum rule), 2 runs (98 atoms): 3,477 to 3,913 s each on 16 vCPUs (AMD EPYC, Intel Xeon).", "r²SCAN+rVV10 force constants in VASP, 3 runs (98 to 102 atoms): 808 to 953 s each on 16 vCPUs (AMD EPYC).", "r²SCAN+rVV10 elastic constants in VASP, 6 runs (98 to 102 atoms): 872 to 1,502 s each on 16 vCPUs (AMD EPYC, Intel Xeon).", "HSE06 levels in VASP, 4 runs (98 to 102 atoms): 105 to 162 s each on 16 vCPUs (AMD EPYC, Intel Xeon).", "r²SCAN optical spectrum in VASP, 4 runs (98 to 102 atoms): 547 to 1,128 s each on 16 vCPUs (AMD EPYC).", "r²SCAN response to a field in VASP, with no result: 60 s on 16 vCPUs (Intel Xeon)."]}